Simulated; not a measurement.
{"reaction": "Si(OMe)3(StBu) → Si(OMe)3 + StBu", "what": "Loss of StBu from (tert-butanethiolato)trimethoxysilane as a radical, in the gas", "ligands": {"OMe": "methoxo", "StBu": "tert-butanethiolato"}, "about": "Each species is calculated as one uncharged molecule in vacuum, in its lowest form found, whatever its form in a real solid, liquid or vapour. Molecules are chosen to fill series, and some have never been made.", "series": ["Loss of X from Si(OMe)3X as a radical, in the gas", "Loss of StBu from Si(StBu)Z3 as a radical, in the gas"], "method": {"program": "The DFT code, in Gaussian basis sets, with all electrons and scalar relativity (X2C).", "structures": "Shapes, conformers and spins were searched with the learned potential OrbMol-v2. The lowest few of each spin were then relaxed in PBE0-D3(BJ), which also gave the harmonic vibrations. That used x2c-TZVPPall on C and H, and the energies' basis on other atoms.", "energies": "Single points on those structures, each with a search for lower electronic states, in x2c-TZVPPall (quadruple zeta from K on) with added diffuse functions, and with no counterpoise correction. Open shells are unrestricted, and so is a singlet where that lowers it. Each species has the spin that is lowest in ωB97M-V, which is the main method. ωB97M(2) is a double hybrid.", "CCSD(T)": "On restricted Hartree–Fock orbitals, in x2c-TZVPPall, plus MP2's change on going to x2c-QZVPPall with added diffuse functions. Hf to Hg instead have cc-pwCVTZ-PP and cc-pwCVQZ-PP, with core potentials. The valence is correlated, with any shells just under it, and the rest is frozen. It isn't extrapolated to a complete basis.", "thermal_terms": "An ideal gas at 1 bar, of rigid rotors with PBE0-D3(BJ)'s unscaled harmonic vibrations. The entropy of modes under about 100 cm⁻¹ is damped by Grimme's formula. Only one conformer counts, so entropies and free energies of floppy molecules are rough. All the methods share these terms, and the spin–orbit shift.", "charges_and_bond_orders": "Intrinsic charges and spin populations come from the DFT code's own form of intrinsic atomic orbitals, and bond orders are Wiberg–Mayer indices in similar orbitals.", "spin_orbit_coupling": "Only degenerate radicals' first-order lowering is counted, from their PBE0 orbitals, or for a free atom from the DFT code's built-in PBE atom."}, "check_against_measurements": "This reaction counts as unchecked, as the check had too few cases like it. On 36 measured main-group bond enthalpies (nearly all to H, halogens or alkyls, and none of them to Ga or In), ωB97M-V is off by a mean of 10 kJ/mol (3.1%), and passes the marks that were set beforehand.", "check_of_the_search": "Of 139 random reactions that were searched again, with 2.5 times the effort and other random starts, 0 of 263 species and 2 of 32 saddles came out over 4 kJ/mol lower. The largest fall in a barrier was 41 kJ/mol (13%). The reaction enthalpies moved by a mean of 0.1 kJ/mol (0.04%). That leaves out 1 whose repeat hadn't ended.", "products_less_reactants": {"enthalpy_at_298_K_kJ_per_mol": {"ωB97M-V": 403.7, "PBE0-D3(BJ)": 382.8, "r²SCAN-D4": 373.9, "ωB97M(2)": 398.8, "CCSD(T)": 394.8}, "agreement": "The 5 values agree on its sign. They span 30 kJ/mol, or 7% of ωB97M-V's.", "its_parts_kJ_per_mol": {"ωB97M-V electronic energy": 414.8, "spin–orbit shift": -2.2, "PBE0-D3(BJ) zero-point energy": -10.8, "heating to 298 K": 1.9}, "PBE0-D3(BJ)_entropy_at_298_K_J_per_mol_K": 196, "ωB97M-V_Gibbs_energy_at_1_bar_kJ_per_mol": {"298 K": 345, "500 K": 304, "700 K": 263}, "D3(BJ)_dispersion's_part_of_PBE0's_value_kJ_per_mol": 23.2}, "the_broken_bond_in_PBE0-D3(BJ)": {"ligand": "StBu", "distances_Å": {"Si–S": 2.113}, "bond_order": 0.94, "relaxed_force_constant_N_per_m": 251, "ligand's_intrinsic_charge_e": -0.22, "ligand's_Bader_charge_e": -0.69, "electronic_energy_to_part_the_unrelaxed_fragments_kJ_per_mol": 399, "their_relaxation_afterwards_kJ_per_mol": {"the rest": -5, "the ligand": -2}}, "ceilings_on_the_rate": {"method": "A rough ceiling, as no path was searched: the equilibrium constant, times the rate at which the two products would rejoin if every collision of hard spheres 5 Å across did so, and at most kT/h. A barrier to rejoining, a change of spin or the need to line up makes the real rate lower, perhaps by powers of ten. It's the forward rate alone, in the high-pressure limit, so a small molecule at a reactor's pressure can be far slower, and a surface far faster. The rates aren't checked against measurements, and an error of 10 kJ/mol changes one 8-fold at 300 °C. The methods share their entropies, whose error can be tenfold too, and isn't in the spread.", "200 °C": {"log10_of_the_rate_per_s": {"ωB97M-V": -24.4, "PBE0-D3(BJ)": -22.1, "r²SCAN-D4": -21.1, "ωB97M(2)": -23.9, "CCSD(T)": -23.5}, "spread_across_methods_in_powers_of_ten": 3.3, "in_ωB97M-V": {"set_by": "the products' parting", "ΔH_kJ_per_mol": 402, "log10_of_the_prefactor_of_exp(−ΔH/RT)_per_s": 20.0}}, "300 °C": {"log10_of_the_rate_per_s": {"ωB97M-V": -16.6, "PBE0-D3(BJ)": -14.7, "r²SCAN-D4": -13.9, "ωB97M(2)": -16.2, "CCSD(T)": -15.8}, "spread_across_methods_in_powers_of_ten": 2.7, "in_ωB97M-V": {"set_by": "the products' parting", "ΔH_kJ_per_mol": 401, "log10_of_the_prefactor_of_exp(−ΔH/RT)_per_s": 19.9}}, "400 °C": {"log10_of_the_rate_per_s": {"ωB97M-V": -11.2, "PBE0-D3(BJ)": -9.6, "r²SCAN-D4": -8.9, "ωB97M(2)": -10.8, "CCSD(T)": -10.5}, "spread_across_methods_in_powers_of_ten": 2.3, "in_ωB97M-V": {"set_by": "the products' parting", "ΔH_kJ_per_mol": 400, "log10_of_the_prefactor_of_exp(−ΔH/RT)_per_s": 19.9}}}, "species": [{"species": "Si(OMe)3(StBu)", "name": "(tert-butanethiolato)trimethoxysilane", "formula": "C7H18O3SSi", "spin": "singlet", "starts_relaxed": {"by the learned potential": 40, "by DFT, until clearly higher": 2}, "in_PBE0-D3(BJ)": {"bonds_to_the_centre": [{"ligand": "OMe", "count": 3, "distances_Å": {"Si–O": 1.627}, "bond_order": 0.76, "relaxed_force_constant_N_per_m": 484, "ligand's_intrinsic_charge_e": -0.45}, {"ligand": "StBu", "count": 1, "distances_Å": {"Si–S": 2.113}, "bond_order": 0.94, "relaxed_force_constant_N_per_m": 251, "ligand's_intrinsic_charge_e": -0.22}], "angles_degrees": {"O–Si–O": [106, 113], "O–Si–S": [106, 110, 115]}, "centre's_charge_e": {"intrinsic": 1.57, "Bader": 3.15}, "dipole_moment_D": 0.85, "highest_filled_level_eV": -6.87, "orbital_gap_eV": 6.68, "zero_point_energy_kJ_per_mol": 665.1, "entropy_at_298_K_J_per_mol_K": 562, "strongest_harmonic_infrared_bands_[cm⁻¹,km/mol]": [[736, 186], [1137, 291], [1146, 287], [1215, 245], [3030, 183]], "atoms_Å": "Si 0.000 0.000 0.000; C -0.423 -2.525 -0.793; O -0.079 -1.610 0.224; H -1.467 -2.402 -1.093; H 0.214 -2.393 -1.673; H -0.282 -3.533 -0.403; C -0.162 0.231 2.664; O 0.414 0.641 1.439; H 0.012 -0.832 2.844; H -1.240 0.416 2.676; H 0.301 0.810 3.462; C -1.845 1.800 -0.786; O -1.476 0.465 -0.516; H -1.288 2.199 -1.638; H -1.666 2.445 0.079; H -2.909 1.814 -1.021; C 3.333 1.593 0.192; C 3.058 0.443 -0.764; C 3.992 0.519 -1.965; C 3.213 -0.897 -0.065; S 1.358 0.631 -1.491; H 3.230 2.553 -0.314; H 4.357 1.513 0.571; H 2.646 1.572 1.037; H 3.868 1.460 -2.503; H 5.028 0.456 -1.622; H 3.808 -0.302 -2.661; H 2.571 -0.971 0.813; H 2.975 -1.723 -0.736; H 4.250 -1.011 0.266"}}, {"species": "Si(OMe)3", "name": "trimethoxosilicon", "formula": "C3H9O3Si", "spin": "doublet", "⟨S²⟩_in_ωB97M-V": 0.751, "starts_relaxed": {"by the learned potential": 32, "by DFT, until clearly higher": 2}, "in_PBE0-D3(BJ)": {"bonds_to_the_centre": [{"ligand": "OMe", "count": 3, "distances_Å": {"Si–O": 1.635}, "bond_order": 0.82, "relaxed_force_constant_N_per_m": 456, "ligand's_intrinsic_charge_e": -0.45}], "angles_degrees": {"O–Si–O": [108]}, "centre's_charge_e": {"intrinsic": 1.34, "Bader": 2.45}, "centre's_intrinsic_spin_population": 0.73, "dipole_moment_D": 0.55, "highest_filled_level_eV": -5.62, "orbital_gap_eV": 3.81, "zero_point_energy_kJ_per_mol": 335.6, "entropy_at_298_K_J_per_mol_K": 427, "strongest_harmonic_infrared_bands_[cm⁻¹,km/mol]": [[823, 181], [1141, 726], [1209, 246], [3029, 204], [3098, 80]], "atoms_Å": "Si 0.000 0.000 0.000; C 1.445 -1.307 1.879; O 1.193 -0.985 0.527; H 1.682 -0.411 2.458; H 2.299 -1.983 1.908; H 0.588 -1.808 2.337; C 0.248 -0.805 -2.572; O 0.193 0.224 -1.608; H 0.373 -0.341 -3.551; H 1.093 -1.473 -2.386; H -0.674 -1.394 -2.581; C -0.594 2.602 0.453; O 0.165 1.447 0.743; H -0.453 2.915 -0.584; H -1.661 2.433 0.629; H -0.255 3.400 1.113"}}, {"species": "StBu", "name": "tert-butanethiyl radical", "formula": "C4H9S", "smiles": "CC(C)(C)[S]", "spin": "doublet", "⟨S²⟩_in_ωB97M-V": 0.753}], "run_times": ["search over shapes, conformers and spins, with the learned potential OrbMol-v2, 3 runs (14 to 30 atoms): 17 to 234 s each on 4 vCPUs (AMD EPYC).", "PBE0-D3(BJ) relaxations and vibrations, in the DFT code (30 atoms): 189 s on 16 vCPUs (AMD EPYC).", "single points in four functionals, with PBE0's charges and bond orders, in the DFT code (30 atoms): 133 s on 16 vCPUs (AMD EPYC).", "PBE0-D3(BJ) relaxations and vibrations, in the DFT code (16 atoms): 60 s on 8 vCPUs (AMD EPYC).", "single points in four functionals, with PBE0's charges and bond orders, in the DFT code (16 atoms): 38 s on 8 vCPUs (AMD EPYC).", "PBE0-D3(BJ) relaxations and vibrations, in the DFT code (14 atoms): 130 s on 4 vCPUs (AMD EPYC).", "single points in four functionals, with PBE0's charges and bond orders, in the DFT code (14 atoms): 138 s on 4 vCPUs (AMD EPYC).", "CCSD(T) in a triple-zeta basis, and MP2 in a quadruple-zeta one, in the DFT code (30 atoms): 54 s on one H200.", "CCSD(T) in a triple-zeta basis, and MP2 in a quadruple-zeta one, in the DFT code, 2 runs (14 to 16 atoms): 287 to 532 s each on 16 vCPUs (AMD EPYC).", "PBE0-D3(BJ) single points of the two unrelaxed fragments, in the DFT code (14 atoms): 10 s on 8 vCPUs (AMD EPYC)."]}